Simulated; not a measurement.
{"series": "Crystals of M2(C5H4Me)4(OiPr)2 (C5H4Me is Cc1cc[cH-]c1; OiPr is CC(C)[O-])", "what_changes": "the metal M, or the crystal's form", "about": "These values are gathered from the members' own records, and the series may have further members that aren't given here. A pair of members is compared in the methods that have both. The methods disagree on it if two put it in opposite orders, each by more than any stated margin, and it's otherwise too close to tell if one is within that margin. Signs are counted likewise. A percentage is null where the mean size is within the margin. Agreement between methods doesn't show that they're right.", "quantities": [{"quantity": "the static energy of sublimation, in kJ/mol", "methods_and_checks": ["Plane-wave PAW DFT in VASP 6.6.1, at 520 eV, without spin–orbit coupling. rev-vdW-DF2 relaxed the crystal, with its cell and in its starting symmetry unless a mode at Γ proved clearly unstable, and the free molecule. r²SCAN-D4, r²SCAN+rVV10 and, in all but the dearest crystals, PBE0-D4 are single points on those structures. The compound is taken to stay this crystal and to evaporate whole: melting, other crystal forms, the loss of a ligand and decomposition weren't calculated, so a value doesn't show that it can be sublimed. In a check against measurements, rev-vdW-DF2 met our marks for enthalpies and temperatures, but missed our mark for changes between like compounds. They're mostly halides, carbonyls, cyclopentadienyls and β-diketonates, with no amide or alkoxide. Some vibrations, single points and gases' shapes were redone after its first scores. On 69 measured crystals the enthalpy's mean error was 13% in rev-vdW-DF2, 13% in r²SCAN-D4, 19% in r²SCAN+rVV10 and 11% in PBE0-D4, with biases of +8%, +3%, +17% and +3%. Part of that is the measurements', as two of one compound differ by 13% on average, in the 39 that have several. In rev-vdW-DF2 the change between 92 like pairs was off by 14 kJ/mol (81% of its mean size), with the right sign in 40 of the 53 changes of 10 kJ/mol or more. On 29, the kelvins at which a measured pressure is reached were off by 8%, 12%, 8% and 12%, in that order of methods, and the pressures by a mean 1.0, 1.6, 1.0 and 1.7 powers of ten. For the 16 metal-organics, hypothetical packings included, log10 of the calculated pressure over the measured one averaged +1.2, +1.9, +0.1 and +2.4, and 9 M(acac)3's entropies of sublimation were 12 to 20% too high, which r²SCAN+rVV10's high enthalpies offset. Hypothetical packings were off by 24% in 25 enthalpies and 15% in 6 temperatures, in rev-vdW-DF2. The worst temperature, ZrBr4's, was off by -44%."], "members": [{"member": "Y2(C5H4Me)4(OiPr)2 in P2_1/c, COD 2011183", "rev-vdW-DF2": 175.9, "r²SCAN-D4": 152.9, "r²SCAN+rVV10": 180.6, "PBE0-D4": 147.9}, {"member": "La2(C5H4Me)4(OiPr)2 in P2_1/c, hypothetical, packed as its analogue in COD 2011183", "rev-vdW-DF2": 173.2, "r²SCAN-D4": 152.1, "r²SCAN+rVV10": 176.1, "PBE0-D4": 151.9}], "agreement": {"margin": 2.0, "all methods": {"on_each_member's_sign": {"agree": 2, "disagree": 0}, "on_each_pair's_order": {"agree": 0, "disagree": 1}}, "r²SCAN-D4 against rev-vdW-DF2": {"on_each_member's_sign": {"agree": 2, "disagree": 0}, "on_each_pair's_order": {"agree": 0, "disagree": 0, "too_close_to_tell": 1}, "mean_difference": -22.0, "mean_absolute_difference_as_percent_of_the_mean_size": 12.6, "mean_absolute_difference_in_changes_between_members_as_percent_of_their_mean_size": 70.4}, "r²SCAN+rVV10 against rev-vdW-DF2": {"on_each_member's_sign": {"agree": 2, "disagree": 0}, "on_each_pair's_order": {"agree": 1, "disagree": 0}, "mean_difference": 3.8, "mean_absolute_difference_as_percent_of_the_mean_size": 2.2, "mean_absolute_difference_in_changes_between_members_as_percent_of_their_mean_size": 66.7}, "PBE0-D4 against rev-vdW-DF2": {"on_each_member's_sign": {"agree": 2, "disagree": 0}, "on_each_pair's_order": {"agree": 0, "disagree": 1}, "mean_difference": -24.6, "mean_absolute_difference_as_percent_of_the_mean_size": 14.1, "mean_absolute_difference_in_changes_between_members_as_percent_of_their_mean_size": 248.1}}}]}